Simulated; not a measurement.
{"formula": "Cu2MnS3", "space_group": "C2/m", "property": "plasma frequency and Fermi velocity", "method": {"name": "r²SCAN", "program": "The DFT code and BoltzTraP2 26.3.1", "known_error": "In our tests on 28 metals, its plasma frequencies missed the measured ones by 13% in the median and were mostly too high, most of all in the magnets Fe and FeSn, at 1.7 and 2.6 times the measured."}, "notes": ["BoltzTraP2 interpolated the bands from 5880 irreducible k-points. The sums over the Fermi surface are at 300 K, without spin–orbit coupling. The plasma frequency is Drude's, unscreened. All electrons are taken to have one mean free path λ, which isn't calculated. Correlations that make electrons heavier are left out.", "These are the figures of the magnetic order that is given, and can change much with that order.", "The remaining notes are on the crystal's structure and ground state.", "Without a U, r²SCAN can turn an insulating sulfide or selenide with moments into a metal, as r²SCAN did GaV₄S₈ in our tests, though most such metals had no gap in HSE06 either.", "r²SCAN can give a metal moments that are too large, or that the real one lacks, and can choose the wrong order."], "caution": "The crystal's structure or ground state is in some doubt; see the notes after the results.", "structure": {"cell": {"a": 17.867, "b": 3.674, "c": 6.246, "beta": 92.62}, "sites": [["Cu", "4i", 0.0356, 0, 0.1824], ["Cu", "4i", 0.2925, 0, 0.5671], ["Mn", "4i", 0.3479, 0, 0.9716], ["S", "4i", 0.0914, 0, 0.8511], ["S", "4i", 0.2456, 0, 0.2199], ["S", "4i", 0.4161, 0, 0.658]], "relaxed_in": "r²SCAN", "starting_structure": "a calculated one from the Alexandria database"}, "values": {"plasma_frequency_eV": 2.1, "rms_fermi_velocity_1e5_m_per_s": 2.67, "resistivity_times_mean_free_path_1e-16_ohm_m2": 31.9, "lowest_plasma_frequency_eV": 1.37, "highest_plasma_frequency_eV": 2.7, "resistivity_times_mean_free_path_along_best_axis_1e-16_ohm_m2": 20.1, "resistivity_times_mean_free_path_along_worst_axis_1e-16_ohm_m2": 66.8, "spin_polarisation_of_current_percent": 93}, "ground_state": {"method": "r²SCAN", "program": "dft", "energy_above_hull_meV_per_atom": 70, "magnetic_order": "ferromagnetic"}, "notes_on_the_results": {"notes": ["The plasma frequency is 2.70 eV along b, 2.02 at 16° from the normal to the bc plane and 1.37 at 16° from c, with a root mean square of 2.10.", "The resistivity times λ is 20.1 × 10⁻¹⁶ Ω m² along b, 34.3 at 18° from the normal to the bc plane and 66.8 at 18° from c, with a harmonic mean of 31.9.", "The mean plasma frequency is 2.06 eV for the majority spin and 0.40 eV for the minority spin, which add in squares. In these sums the two spins have 0.37 and 0.03 states per eV and atom, with root-mean-square velocities of 2.73 and 1.80 × 10⁵ m/s. With one relaxation time, the current's spin polarisation is 93%, in favour of the majority spin.", "The remaining notes are on the crystal's structure and ground state.", "Another structure of this formula, one from Alexandria in space group Fdd2, lies 54 meV per atom below the crystal."]}, "run_times": {"this_property": ["r²SCAN single point with band energies, 27 runs (12 atoms, 600 k-points, spin-polarised): from 24 s to 2.1 min (both of those: bands at 413 k-points) on 16 vCPUs, summing to 32 min.", "BoltzTraP2, band interpolation and Boltzmann transport, 4 runs (12 atoms, 15 bands): from 2 s (104 irreducible k-points) to 14 s (2,066 irreducible k-points) on 4 vCPUs (AMD EPYC), summing to 23 s.", "BoltzTraP2, band interpolation and Boltzmann transport (12 atoms, 15 bands, 5,880 irreducible k-points): 95 s on 32 vCPUs (AMD EPYC).", "Together these used 9.5 vCPU-hours."]}}